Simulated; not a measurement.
{"formula": "La2NiIrO6", "space_group": "P2_1/c", "property": "effective masses", "method": {"name": "r²SCAN+U without spin–orbit coupling or phonons, as the bare bands' conductivity masses, averaged over each edge's carriers at 300 K", "program": "The DFT code and BoltzTraP2 26.3.1"}, "notes": ["A carrier's mass is the harmonic mean over directions.", "The distance to the next band is the least at one k-point, among the states within 0.1 eV of the edge.", "A density-of-states mass is that of one band with both spins which would hold as many carriers.", "Spin–orbit coupling on its heavy atoms can change the masses markedly.", "The moments are held in their order, which a real crystal may have lost at 300 K. Another order, even of nearly the same energy, can halve or double a heavy mass.", "These masses can depend strongly on the U, and with the same U two codes differed by a quarter in one of our tests. Real carriers in such a crystal may hop as small polarons, which are left out.", "Coordinates of k are in the reciprocal axes of the conventional cell.", "The remaining notes are on the crystal's structure and ground state.", "The ground state's two gaps alone don't show whether spin–orbit coupling has inverted the bands.", "The magnetic orders were compared without spin–orbit coupling, which is strong on Ir, and can change which is lowest.", "r²SCAN+U can choose the wrong magnetic order, or give one to a crystal that really has none."], "caution": "Some of these results are doubtful; see the notes after them.", "structure": {"cell": {"a": 5.576, "b": 5.687, "c": 9.589, "beta": 125.1}, "sites": [["La", "4e", 0.2354, 0.0517, 0.7487], ["Ni", "2a", 0, 0, 0], ["Ir", "2d", 0.5, 0, 0.5], ["O", "4e", 0.1549, 0.2056, 0.4521], ["O", "4e", 0.2572, 0.7121, 0.4553], ["O", "4e", 0.341, 0.0175, 0.2531]], "relaxed_in": "r²SCAN+U (U = 2.4 eV on Ni)", "starting_structure": "a calculated one from the Materials Project"}, "values": {"electron_mass_mₑ": 2.8, "electron_masses_by_direction_mₑ": {"at 14° from the normal to the ab plane": 1.5, "at 14° from a": 4.0, "along b": 6.6}, "electron_density_of_states_mass_mₑ": 2.8, "effective_density_of_conduction_states_at_300_K_per_cm3": 1.2e+20, "conduction_bottom_at": "zone-boundary point k = (0.5, 0, 0)", "distance_to_the_next_conduction_band_of_its_spin_eV": 0.0, "distance_to_the_conduction_bottom_of_the_other_spin_eV": 1.79, "hole_mass_mₑ": 4.2, "hole_masses_by_direction_mₑ": {"along b": 2.6, "at 3° from a": 4.0, "at 3° from the normal to the ab plane": 12}, "hole_density_of_states_mass_mₑ": 3.6, "effective_density_of_valence_states_at_300_K_per_cm3": 1.7e+20, "valence_top_at": "near k = (0.5, 0.45, 0.01)", "distance_to_the_next_valence_band_of_its_spin_eV": 0.0, "distance_to_the_valence_top_of_the_other_spin_eV": 0.19}, "ground_state": {"method": "r²SCAN+U", "program": "dft", "energy_above_hull_meV_per_atom": 0, "magnetic_order": "ferrimagnetic"}, "notes_on_the_results": {"notes": ["The gap of these bands, 0.13 eV, is well under HSE06's, 1.37, but HSE06 can overstate the gaps of such compounds, so either may be the nearer.", "The real crystal may be a metal, without these band edges.", "The remaining notes are on the crystal's structure and ground state.", "The crystal has moments on Ir, which has no U, and in our tests on such compounds so narrow a gap in r²SCAN+U was typically a seventh of HSE06's."], "on_the_method": {"known_error": "We have no test on magnets or on bands as narrow as its holes', whose masses depend strongly on the functional and the U, and whose real carriers often hop as small polarons."}}, "run_times": {"this_property": ["r²SCAN+U single point with band energies, 7 runs (20 atoms, 160 k-points, spin-polarised): from 16 s (bands at 12 k-points) to 76 s (bands at 320 k-points) on 16 vCPUs (AMD EPYC), summing to 4.9 min.", "BoltzTraP2, band interpolation and Boltzmann transport (20 atoms, 10 bands, 583 irreducible k-points): 25 s on 4 vCPUs (Intel Xeon).", "Together these used 81 vCPU-minutes."]}}